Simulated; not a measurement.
{"formula": "Ta3Te4", "space_group": "C2/m", "property": "surface energy and work function", "of": {"face": "(0 0 1)", "terminations": ["Ta, with Te at 0.67 Å beneath it as cut", "Te, with Ta at 0.16 Å beneath it as cut"]}, "method": {"name": "r²SCAN on a slab", "program": "dft", "known_error": "In our r²SCAN tests on four faces of Fe and Ni, work functions were 0.25 to 1.0 eV too low, and Fe's mean surface energy matched measurement; other magnets' are untested."}, "notes": ["The slab was started in the crystal's magnetic order, and no other was tried at the face.", "The surface stress is rough: in our test on one face of a metal, it went from 0.8 to 1.9 N/m with the mesh and the thickness.", "The moments are sizes, for each element's outermost atoms, however deep those lie. Each is within a sphere whose radius is about 0.4 of its atom's shortest bond, so a change in that bond at the face changes the value by that alone.", "The cut breaks 14.7 Ta–Te (2.77 to 3.13 Å) and 3.7 Ta–Ta (3.57 Å) bonds per nm², for the two new faces together.", "The slab's two sides differ, so its energy and stress are their means, and any pair of numbers is in the order of the terminations.", "The slab is bare and stoichiometric. A learned potential (PET-OMat) chose its cut and starting positions, from which r²SCAN relaxed it, with its middle held. A reconstruction may have been missed, and no other thickness was tried.", "The values leave out spin–orbit coupling.", "The remaining notes are on the crystal's structure and ground state.", "The magnetic orders were compared without spin–orbit coupling, which is strong on Ta, and can change which is lowest."], "caution": "Some of these results are doubtful; see the notes after them.", "structure": {"cell": {"a": 15.066, "b": 3.621, "c": 6.814, "beta": 114.56}, "sites": [["Ta", "2a", 0, 0, 0], ["Ta", "4i", 0.2551, 0, 0.3374], ["Te", "4i", 0.0987, 0, 0.4463], ["Te", "4i", 0.3598, 0, 0.026]], "relaxed_in": "r²SCAN", "starting_structure": "a guess, made by putting other elements into a known structure and scaling its cell", "slab": {"atoms": 28, "thickness_A": 12.4, "surface_cell": {"a": 7.24, "b": 7.75, "gamma": 76.5}}}, "values": {"mean_surface_energy_J_per_m2": 0.87, "work_function_eV": [3.38, 4.64], "mean_tensile_surface_stress_averaged_over_directions_N_per_m": -0.5, "outer_atoms_move_out_from_slab_middle_A": [{"Ta": -0.21}, {"Te": {"least": -0.09, "greatest": 0.13}}], "moment_within_spheres_of_topmost_atoms_μB": [{"Ta": 0.11}, {"Ta": 0.17}], "their_moment_within_spheres_in_the_crystal_μB": [{"Ta": 0.0}, {"Ta": 0.6}]}, "ground_state": {"method": "r²SCAN", "program": "dft", "energy_above_hull_meV_per_atom": 140, "magnetic_order": "antiferromagnetic"}, "notes_on_the_results": {"notes": ["Relaxing moves Te atoms by up to 1.8 Å, so the values are of a face that has rearranged, and may no longer end as it was cut.", "Relaxed in a learned potential, the crystal itself gains a little by distorting, which may have lowered this surface energy by up to 0.04 J/m².", "The remaining notes are on the crystal's structure and ground state.", "Another structure of this formula, one built by analogy with a form of Nb₃Te₄, in space group P6_3/m, lies 78 meV per atom below the crystal.", "Only some starts reach its moments, and DFT often gives such a metal moments that the real one lacks, so this one's may not be real."]}, "run_times": {"this_property": ["The learned potential PET-OMat, first guess at the structure, which DFT may not use (14 atoms): 11 s on 4 vCPUs (AMD EPYC).", "The learned potential PET-OMat, screening and relaxations of candidate slabs, 4 runs (at most 96 atoms): from 82 s (1 face) to 6.8 min (15 faces) on 16 vCPUs, summing to 13 min.", "r²SCAN relaxation in a fixed cell, 6 runs (spin-polarised, cell with vacuum): from 2.4 min (28 atoms, 30 k-points, 6 steps) to 55 min (56 atoms, 16 k-points, 42 steps) on 16 vCPUs (AMD EPYC), summing to 93 min.", "r²SCAN single point, 9 runs: from 68 s (14 atoms, 616 k-points, spin-polarised) to 11 min (70 atoms, 24 k-points, spin-polarised, cell with vacuum) on 16 vCPUs (AMD EPYC), summing to 37 min.", "Together these used 38 vCPU-hours.", "These runs were for 5 cuts of its faces together."]}}